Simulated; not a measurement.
{"subject": "A step of wet etching: the Si–N bond of Si(NH₂)₂F–NHSiH₃, attacked in water by HF, with no further water molecules", "context": "The cluster is a free molecule that stands for one site of silicon nitride, with no lattice to hold it. The etchant is met in dilute HF. Clusters and etchants are crossed systematically, so this needn't be a workable etch, and one step's rate isn't a film's etch rate.", "cluster_smiles": "N[Si:1](N)(F)[NH:2][SiH3]", "etchant_smiles": "[FH:3]", "numbered_atoms": "1 is the centre, 2 leaves it, and 3 or an atom like it attacks. Protons on N, O, S and halogens are free to move, so the names are of the starting forms.", "total_charge": 0, "method": {"search": "A learned potential (OrbMol-v2), with a correction for the solvent that we fitted to DFT, searched at random for the complexes, intermediates and saddles, with protons passing directly or by way of the other molecules. It kept only paths on which the named etchant breaks the named bond, though a water may bind the centre too, and which leave the cluster's other bonds whole. So an attack by another of the molecules, on another bond or on a capping group may be faster. Most of that search ran on a quicker network that we taught to copy the potential, which then refined the lowest. All structures are closed shells, so no path by way of radicals, or of the solid's own electrons and holes, was searched.", "structures_and_vibrations": "B3LYP-D4 in PySCF, in a C-PCM continuum of water with SMD's radii (but at least 2 Å for metals), then converged the lowest candidates, followed each saddle downhill to both its ends by relaxations in short steps, and gave the vibrations, by differences of its forces. Its basis is def2-SVP on H to F, and def2-TZVP on heavier atoms without the main groups' f functions, with diffuse functions on N, chalcogens and halogens. Every structure, vibration and energy here is from DFT or beyond. ", "energies": "Final energies are single points by PySCF, in the def2-TZVPD basis with density fitting, in SMD's continuum of water at 25 °C, with SMD18's radii for Br and I and at least 2 Å for each metal. Elements past Kr have def2's scalar-relativistic core potentials, and there is no other relativity, no spin–orbit coupling and no counterpoise correction. The second continuum is C-PCM, with 1.2 times the van der Waals radii (1.32 Å for H, and at least 2.4 Å for metals) and no surface tensions. The values in a vacuum are on the same structures. There most ions with two or more negative charges don't bind their last electrons, which only the basis holds in. CCSD(T) is a composite estimate of its basis limit in a vacuum, with ωB97M-V's solvation energy added: Hartree–Fock in quadruple zeta, MP2's correlation extrapolated from triple and quadruple zeta (both by PySCF), and Psi4's DLPNO-CCSD(T) less its local MP2 in triple zeta, with its normal cut-offs, but for a tight one on pairs and looser ones on triples. The bases are jun-cc-pV(n+d)Z for H, B to F and Al to Cl, cc-pwCVnZ for the d block, and aug-cc-pwCVnZ less its highest diffuse shell for the heavier p block, with core potentials from Cu on. The d block's outer cores and the heavier p block's d shells are correlated, and other cores are frozen. On 14 small reactions of ours, the local approximation was 0.014 eV (0.6% of their mean size) from canonical CCSD(T) on average, and at most 0.04 eV (3%), and bound every complex a little too weakly.", "charges_and_bond_orders": "Charges, Wiberg's bond orders (both in intrinsic atomic orbitals) and frontier levels are ωB97M-V's in SMD. Atoms are numbered by their lines in that point's own structure, and angles are in degrees.", "free_energies": "A free energy adds to each method's energy the zero-point and thermal terms of a rigid rotor and harmonic oscillator, with Grimme's free-rotor entropy for soft modes, at 1 mol/L. Each state is the lowest arrangement that was found for it, with no symmetry number or entropy of conformers, so values are for one bond. Changes of conformer and of hydrogen bonds, the moves of protons away from an intermediate's centre or within the reactants' and products' complexes, and a metal's uptake of water are all taken to be fast.", "barriers_and_rates": "The barrier is the largest rise in free energy along the path, from the separate reactants, their complex, or any intermediate that is reached before that rise's top. B3LYP-D4, with estimated thermal terms, judges which minima off the path are so reached. But where such a minimum seemed deep enough to raise the barrier, and its way in lay within about 30 kJ/mol of that top, ωB97M-V at 25 °C settles it for all methods. Every method's barrier is along the path that is lowest by ωB97M-V, which needn't be its own lowest. Rates are Eyring's, with no tunnelling or recrossing. The continuum is that of pure water at 25 °C at every temperature, which is a rough stand-in for a hot or concentrated bath, and its own entropy is counted in the energy. Bringing molecules together costs a gas's entropy here, so a barrier from the separate reactants probably grows too fast with temperature, by roughly 15 kJ/mol in 100 K, and these rates give no reliable activation energy."}, "known_errors": "These calculations missed their check against measurements, in every method. On 31 measured rates of molecules in water, ωB97M-V's barriers are 13 kJ/mol (17%) off on average, which is over a hundredfold in rate. It orders 49 of 53 clearly different pairs of molecules' rates rightly, but its differences are about as far off as the measured ones are large. Against 19 etch rates of Si, Ge and their compounds, each taken as one site's barrier, it's 27 kJ/mol (30%) off, and orders only 16 of 21 clear pairs rightly, so it doesn't predict selectivities. Its 22 activation energies are 30 kJ/mol (51%) too low on average. No molecule tested an oxidation, fluoride's attack on Si, or any bond of Si or Ge but Si–O, and nothing tested HfO₂, ZrO₂, a low-k film or any III–V compound but AlN. For Si–N bonds, ωB97M-V's barriers are 38 kJ/mol (40%) too low on average against six etch rates of silicon nitride, and they wrongly make it faster than silica in dilute HF. In our own tests, three new searches in place of the one, with an earlier and less thorough way of following them up, moved 102 barriers by 4 kJ/mol (6%) on average, 13 of them by over 10, and by at most 26. Converging and vibrating the structures again in a triple-zeta basis on every atom moved 21 smaller cases' barriers by 1.2 kJ/mol (1.4%) on average, and by at most 4. The forces leave out the grid's response. Adding it, on a finer grid, moved 34 structures' free energies by 0.3 kJ/mol on average (0.4% of a typical barrier), and by at most 3.", "separate_reactants": {"about": "The zero of every level is the cluster alone at 1 mol/L, and the etchant together with its waters at 1 mol/L, each in the continuum.", "cluster": {"centre": "Si2", "centre's_charge": 1.85, "centre's_neighbours": [{"atoms": "Si2–N5", "group": "NH(Si), which leaves", "length_ang": 1.715, "bond_order": 0.76, "charge": -1.21, "hydrogen_bonds_accepted": 0}, {"atoms": "Si2–N1", "group": "NH₂", "length_ang": 1.704, "bond_order": 0.82, "charge": -1.06, "hydrogen_bonds_accepted": 0, "angle_from_the_leaving_atom": 121}, {"atoms": "Si2–N3", "group": "NH₂", "length_ang": 1.691, "bond_order": 0.86, "charge": -1.05, "hydrogen_bonds_accepted": 0, "angle_from_the_leaving_atom": 106}, {"atoms": "Si2–F4", "group": "F", "length_ang": 1.635, "bond_order": 0.59, "charge": -0.6, "hydrogen_bonds_accepted": 0, "angle_from_the_leaving_atom": 104}], "highest_filled_eV": -9.524, "lowest_empty_eV": 0.815}, "etchant_with_its_waters": {"molecules": "HF", "highest_filled_eV": -14.328}}, "mechanism": "associative: the centre takes a new group, and the bond breaks afterwards", "lowest_path_found": [{"point": "the reactants' complex", "molecules": "Si₂H₈N₃F + HF", "free_energy_at_25_C_kJ_per_mol": {"ωB97M-V": -7.2, "PBE0-D3(BJ)": -15.2, "r²SCAN-D4": -16.8, "LC-ωPBE-D3(BJ)": -11.4, "CCSD(T)": -3.3, "ωB97M-V in C-PCM": -6.1}, "energy_without_thermal_terms_by_ωB97M-V_kJ_per_mol": -44.7, "centre": "Si2", "centre's_charge": 1.87, "centre's_neighbours": [{"atoms": "Si2–N5", "group": "NH(Si), which leaves", "length_ang": 1.701, "bond_order": 0.81, "charge": -1.2, "hydrogen_bonds_accepted": 0}, {"atoms": "Si2–N1", "group": "NH₂", "length_ang": 1.683, "bond_order": 0.88, "charge": -1.05, "hydrogen_bonds_accepted": 0, "angle_from_the_leaving_atom": 109}, {"atoms": "Si2–N3", "group": "NH₂", "length_ang": 1.748, "bond_order": 0.71, "charge": -0.97, "hydrogen_bonds_accepted": 1, "angle_from_the_leaving_atom": 119}, {"atoms": "Si2–F4", "group": "F", "length_ang": 1.626, "bond_order": 0.61, "charge": -0.59, "hydrogen_bonds_accepted": 0, "angle_from_the_leaving_atom": 105}]}, {"point": "saddle 1", "what": "Between the two ends of its descents, Si2–F7 forms and H16 moves from F7 to N5.", "unstable_mode_per_cm": "177i", "that_mode_mostly_changes": ["F7–H16", "Si2–F7"], "free_energy_at_25_C_kJ_per_mol": {"ωB97M-V": 49.1, "PBE0-D3(BJ)": 47.7, "r²SCAN-D4": 41.3, "LC-ωPBE-D3(BJ)": 46.2, "CCSD(T)": 58.6, "ωB97M-V in C-PCM": 52.9}, "energy_without_thermal_terms_by_ωB97M-V_kJ_per_mol": 8.7, "centre": "Si2", "centre's_charge": 1.88, "centre's_neighbours": [{"atoms": "Si2–N5", "group": "NH₂(Si), which leaves", "length_ang": 1.818, "bond_order": 0.55, "charge": -1.01, "hydrogen_bonds_accepted": 0}, {"atoms": "Si2–N1", "group": "NH₂", "length_ang": 1.69, "bond_order": 0.84, "charge": -1.05, "hydrogen_bonds_accepted": 0, "angle_from_the_leaving_atom": 106}, {"atoms": "Si2–N3", "group": "NH₂", "length_ang": 1.683, "bond_order": 0.87, "charge": -1.05, "hydrogen_bonds_accepted": 0, "angle_from_the_leaving_atom": 110}, {"atoms": "Si2–F4", "group": "F", "length_ang": 1.623, "bond_order": 0.61, "charge": -0.59, "hydrogen_bonds_accepted": 0, "angle_from_the_leaving_atom": 104}, {"atoms": "Si2–F7", "group": "F", "length_ang": 2.575, "bond_order": 0.1, "charge": -0.79, "hydrogen_bonds_accepted": 1, "angle_from_the_leaving_atom": 65}], "other_changing_bonds": [{"atoms": "N5–H16", "length_ang": 1.1, "bond_order": 0.65}, {"atoms": "F7–H16", "length_ang": 1.457, "bond_order": 0.17}]}, {"point": "intermediate 1", "what": "an adduct", "molecules": "Si₂H₉N₃F₂", "free_energy_at_25_C_kJ_per_mol": {"ωB97M-V": -41.4, "PBE0-D3(BJ)": -38.1, "r²SCAN-D4": -45.9, "LC-ωPBE-D3(BJ)": -40.9, "CCSD(T)": -38.5, "ωB97M-V in C-PCM": -36.5}, "energy_without_thermal_terms_by_ωB97M-V_kJ_per_mol": -91.3, "centre": "Si2", "centre's_charge": 1.85, "centre's_neighbours": [{"atoms": "Si2–N5", "group": "NH₂(Si), which leaves", "length_ang": 2.074, "bond_order": 0.36, "charge": -0.95, "hydrogen_bonds_accepted": 0}, {"atoms": "Si2–N1", "group": "NH₂", "length_ang": 1.709, "bond_order": 0.82, "charge": -1.05, "hydrogen_bonds_accepted": 0, "angle_from_the_leaving_atom": 88}, {"atoms": "Si2–N3", "group": "NH₂", "length_ang": 1.714, "bond_order": 0.81, "charge": -1.05, "hydrogen_bonds_accepted": 0, "angle_from_the_leaving_atom": 88}, {"atoms": "Si2–F4", "group": "F", "length_ang": 1.692, "bond_order": 0.51, "charge": -0.65, "hydrogen_bonds_accepted": 0, "angle_from_the_leaving_atom": 177}, {"atoms": "Si2–F7", "group": "F", "length_ang": 1.654, "bond_order": 0.56, "charge": -0.62, "hydrogen_bonds_accepted": 0, "angle_from_the_leaving_atom": 85}]}, {"point": "saddle 2", "what": "Between the two ends of its descents, Si2–N5 breaks.", "unstable_mode_per_cm": "71i", "that_mode_mostly_changes": ["Si2–N5"], "free_energy_at_25_C_kJ_per_mol": {"ωB97M-V": -40.8, "PBE0-D3(BJ)": -36.3, "r²SCAN-D4": -45.5, "LC-ωPBE-D3(BJ)": -35.4, "CCSD(T)": -37.2, "ωB97M-V in C-PCM": -38.5}, "energy_without_thermal_terms_by_ωB97M-V_kJ_per_mol": -77.3, "centre": "Si2", "centre's_charge": 1.94, "centre's_neighbours": [{"atoms": "Si2–N5", "group": "NH₂(Si), which leaves", "length_ang": 2.989, "bond_order": 0.06, "charge": -1.02, "hydrogen_bonds_accepted": 0}, {"atoms": "Si2–N1", "group": "NH₂", "length_ang": 1.689, "bond_order": 0.85, "charge": -1.06, "hydrogen_bonds_accepted": 0, "angle_from_the_leaving_atom": 78}, {"atoms": "Si2–N3", "group": "NH₂", "length_ang": 1.689, "bond_order": 0.85, "charge": -1.06, "hydrogen_bonds_accepted": 0, "angle_from_the_leaving_atom": 79}, {"atoms": "Si2–F4", "group": "F", "length_ang": 1.619, "bond_order": 0.6, "charge": -0.59, "hydrogen_bonds_accepted": 0, "angle_from_the_leaving_atom": 73}, {"atoms": "Si2–F7", "group": "F", "length_ang": 1.624, "bond_order": 0.6, "charge": -0.6, "hydrogen_bonds_accepted": 0, "angle_from_the_leaving_atom": 175}]}, {"point": "the products' complex", "molecules": "SiH₄N₂F₂ + SiH₅N", "free_energy_at_25_C_kJ_per_mol": {"ωB97M-V": -49.1, "PBE0-D3(BJ)": -48.2, "r²SCAN-D4": -55.2, "LC-ωPBE-D3(BJ)": -45.4, "CCSD(T)": -47.1, "ωB97M-V in C-PCM": -49.3}, "energy_without_thermal_terms_by_ωB97M-V_kJ_per_mol": -84.8, "centre": "Si2", "centre's_charge": 1.95, "centre's_neighbours": [{"atoms": "Si2–N5", "group": "NH₂(Si), which leaves", "length_ang": 4.031, "bond_order": 0, "charge": -1.03, "hydrogen_bonds_accepted": 1}, {"atoms": "Si2–N1", "group": "NH₂", "length_ang": 1.678, "bond_order": 0.87, "charge": -1.07, "hydrogen_bonds_accepted": 0}, {"atoms": "Si2–N3", "group": "NH₂", "length_ang": 1.671, "bond_order": 0.89, "charge": -1.07, "hydrogen_bonds_accepted": 0}, {"atoms": "Si2–F4", "group": "F", "length_ang": 1.621, "bond_order": 0.6, "charge": -0.6, "hydrogen_bonds_accepted": 0}, {"atoms": "Si2–F7", "group": "F", "length_ang": 1.621, "bond_order": 0.61, "charge": -0.59, "hydrogen_bonds_accepted": 0}]}], "other_minima": [{"point": "intermediate 2", "what": "an adduct", "molecules": "Si₂H₉N₃F₂", "free_energy_at_25_C_kJ_per_mol": {"ωB97M-V": -77.0, "PBE0-D3(BJ)": -74.0, "r²SCAN-D4": -84.4, "LC-ωPBE-D3(BJ)": -76.0, "CCSD(T)": -75.7, "ωB97M-V in C-PCM": -73.6}, "energy_without_thermal_terms_by_ωB97M-V_kJ_per_mol": -132.2, "centre": "Si2", "centre's_charge": 1.86, "centre's_neighbours": [{"atoms": "Si2–N5", "group": "NH(Si), which leaves", "length_ang": 1.73, "bond_order": 0.75, "charge": -1.2, "hydrogen_bonds_accepted": 0}, {"atoms": "Si2–N1", "group": "NH₃", "length_ang": 1.999, "bond_order": 0.41, "charge": -0.77, "hydrogen_bonds_accepted": 0, "angle_from_the_leaving_atom": 90}, {"atoms": "Si2–N3", "group": "NH₂", "length_ang": 1.71, "bond_order": 0.83, "charge": -1.05, "hydrogen_bonds_accepted": 0, "angle_from_the_leaving_atom": 128}, {"atoms": "Si2–F4", "group": "F", "length_ang": 1.656, "bond_order": 0.56, "charge": -0.62, "hydrogen_bonds_accepted": 0, "angle_from_the_leaving_atom": 115}, {"atoms": "Si2–F7", "group": "F", "length_ang": 1.705, "bond_order": 0.49, "charge": -0.64, "hydrogen_bonds_accepted": 0, "angle_from_the_leaving_atom": 92}]}], "ways_into_side_wells": [{"from": "the reactants' complex", "to": "intermediate 2", "point": "saddle 3", "what": "Between the two ends of its descents, Si2–F7 forms and H16 moves from F7 to N3.", "unstable_mode_per_cm": "143i", "that_mode_mostly_changes": ["F7–H16", "Si2–F7"], "free_energy_at_25_C_kJ_per_mol": {"ωB97M-V": 24.2, "PBE0-D3(BJ)": 22.0, "r²SCAN-D4": 15.6, "LC-ωPBE-D3(BJ)": 21.2, "CCSD(T)": 32.7, "ωB97M-V in C-PCM": 28.4}, "energy_without_thermal_terms_by_ωB97M-V_kJ_per_mol": -18.6, "centre": "Si2", "centre's_charge": 1.9, "centre's_neighbours": [{"atoms": "Si2–N5", "group": "NH(Si), which leaves", "length_ang": 1.692, "bond_order": 0.81, "charge": -1.21, "hydrogen_bonds_accepted": 0}, {"atoms": "Si2–N1", "group": "NH₂", "length_ang": 1.682, "bond_order": 0.88, "charge": -1.05, "hydrogen_bonds_accepted": 0, "angle_from_the_leaving_atom": 125}, {"atoms": "Si2–N3", "group": "NH₃", "length_ang": 1.811, "bond_order": 0.57, "charge": -0.83, "hydrogen_bonds_accepted": 0, "angle_from_the_leaving_atom": 108}, {"atoms": "Si2–F4", "group": "F", "length_ang": 1.619, "bond_order": 0.62, "charge": -0.58, "hydrogen_bonds_accepted": 0, "angle_from_the_leaving_atom": 104}, {"atoms": "Si2–F7", "group": "F", "length_ang": 2.68, "bond_order": 0.08, "charge": -0.81, "hydrogen_bonds_accepted": 1, "angle_from_the_leaving_atom": 80}], "other_changing_bonds": [{"atoms": "N3–H16", "length_ang": 1.084, "bond_order": 0.68}, {"atoms": "F7–H16", "length_ang": 1.504, "bond_order": 0.16}]}], "net_reaction": {"about": "That bond's reaction with the neutral reagent, between separate molecules in the continuum with no explicit water, each at 1 mol/L but for water, which is pure. Against eight measured equilibria, ωB97M-V's net reactions are 28 kJ/mol (109%) too favourable for the four in which HF replaces a borate's OH, and 6 (47%) off on average for the rest. Against the NBS tables (Wagman et al., J. Phys. Chem. Ref. Data 11, Suppl. 2, 1982), ωB97M-V in SMD hydrates a lone HF 14 kJ/mol (43%) too weakly, and a water 4 kJ/mol (16%) too strongly, which by itself makes the side with HF too high.", "smiles": "F + N[Si](N)(F)N[SiH3] >> N[SiH3] + N[Si](N)(F)F", "free_energy_at_25_C_kJ_per_mol": {"ωB97M-V": -77.1, "PBE0-D3(BJ)": -72.6, "r²SCAN-D4": -81.5, "LC-ωPBE-D3(BJ)": -72.2, "CCSD(T)": -76.4, "ωB97M-V in C-PCM": -78.3}, "energy_without_thermal_terms_by_ωB97M-V_kJ_per_mol": -70.9}, "other_saddles_or_held_points": {"about": "These are the structures' own B3LYP-D4 energies, with no thermal terms, above the reactants' complex. None is on the paths above.", "list": [{"between": ["intermediate 2", "intermediate 1"], "is_a_saddle": true, "energy_kJ_per_mol": 78.2, "changing_bonds_ang": ["N–H 1.31", "N–H 1.31"]}]}, "starts_in_the_search": 15535, "series": ["Si–NHSiH₃, with NH₂ or F on the centre, in which what changes is the number of F groups on the centre", "Si(NH₂)₂F–NHSiH₃ with each etchant"], "structures_ang": {"the separate cluster": ["N 1.978 -0.869 -0.623", "Si 0.960 0.347 0.002", "N 0.680 -0.005 1.632", "F 1.819 1.703 -0.305", "N -0.572 0.676 -0.695", "Si -2.114 -0.007 -0.296", "H 1.685 -1.843 -0.571", "H 2.507 -0.700 -1.476", "H 1.382 -0.459 2.212", "H -0.009 0.494 2.191", "H -0.570 1.290 -1.511", "H -3.070 0.368 -1.366", "H -2.635 0.493 1.004", "H -2.042 -1.488 -0.196"], "the reactants' complex": ["N -1.532 0.170 -0.583", "Si -0.006 0.723 -0.137", "N 1.076 0.264 -1.431", "F 0.201 2.336 -0.115", "N 0.340 0.205 1.445", "Si -0.131 -1.271 2.237", "F 0.240 0.969 -3.696", "H -2.322 0.179 0.058", "H -1.830 0.111 -1.554", "H 1.209 -0.749 -1.511", "H 2.009 0.680 -1.357", "H 0.946 0.816 1.996", "H -0.026 -2.411 1.293", "H -1.530 -1.225 2.735", "H 0.778 -1.481 3.389", "H 0.578 0.685 -2.772"], "saddle 1": ["N 1.149 -1.158 -0.744", "Si -0.324 -0.895 0.042", "N -0.933 -1.670 1.406", "F -1.428 -1.228 -1.101", "N -0.448 0.906 0.255", "Si 0.067 2.013 -1.086", "F 1.242 0.102 1.826", "H 1.205 -1.823 -1.512", "H 2.020 -1.092 -0.223", "H -0.416 -1.688 2.280", "H -1.628 -2.409 1.328", "H -1.356 1.177 0.654", "H 1.537 2.092 -1.032", "H -0.412 1.450 -2.364", "H -0.563 3.318 -0.802", "H 0.287 0.905 1.074"], "intermediate 1": ["N -0.979 -1.633 0.378", "Si -0.194 -0.864 -0.931", "N 1.446 -0.382 -1.053", "F 0.078 -2.327 -1.737", "N -0.588 0.951 -0.008", "Si 0.331 1.444 1.458", "F -1.198 -0.306 -2.122", "H -1.367 -1.186 1.201", "H -1.032 -2.645 0.428", "H 1.788 0.569 -0.959", "H 2.096 -0.958 -1.581", "H -1.597 0.949 0.185", "H 0.434 0.274 2.352", "H 1.657 1.903 1.001", "H -0.397 2.545 2.127", "H -0.477 1.665 -0.739"], "saddle 2": ["N -0.301 1.204 -1.593", "Si -1.551 0.451 -0.743", "N -1.670 0.494 0.941", "F -1.798 -1.021 -1.373", "N 0.797 -1.229 0.032", "Si 2.070 -0.505 0.961", "F -2.890 1.243 -1.208", "H 0.651 0.855 -1.548", "H -0.318 2.219 -1.687", "H 0.248 -1.957 0.492", "H 1.039 -1.557 -0.904", "H -0.982 0.054 1.544", "H 1.467 0.024 2.209", "H 2.639 0.606 0.158", "H 3.186 -1.417 1.340", "H -2.587 0.536 1.380"], "the products' complex": ["N 2.021 -0.966 -0.613", "Si 1.920 0.663 -0.225", "N 0.920 0.950 1.083", "F 1.531 1.402 -1.614", "N -1.713 -0.643 0.933", "Si -2.327 -0.140 -0.608", "F 3.323 1.401 0.111", "H 2.284 -1.293 -1.540", "H 2.138 -1.684 0.099", "H 0.011 0.475 1.164", "H 0.993 1.788 1.656", "H -1.344 -1.592 1.006", "H -2.679 1.297 -0.506", "H -1.252 -0.332 -1.611", "H -3.533 -0.875 -1.086", "H -2.293 -0.451 1.752"], "intermediate 2": ["N 0.261 -1.077 1.707", "Si -0.398 -0.636 -0.128", "N -1.980 -0.504 0.507", "F 0.126 -2.153 -0.534", "N 0.794 0.611 -0.260", "Si 1.053 1.640 -1.624", "F -0.931 -0.361 -1.723", "H -0.227 -1.888 2.100", "H 1.258 -1.316 1.707", "H -2.222 -0.534 1.493", "H 0.144 -0.311 2.379", "H 1.396 0.805 0.538", "H 2.150 2.575 -1.257", "H -0.137 2.455 -1.983", "H 1.473 0.905 -2.846", "H -2.759 -0.211 -0.075"], "saddle 3": ["N -0.232 2.100 -0.695", "Si -0.360 0.592 0.037", "N 0.112 0.793 1.773", "F -1.945 0.265 0.076", "N 0.343 -0.837 -0.536", "Si -0.378 -2.341 -1.028", "F 2.218 1.136 0.529", "H 0.688 2.502 -0.859", "H -0.921 2.401 -1.382", "H 0.011 -0.046 2.355", "H -0.326 1.584 2.258", "H 1.362 -0.784 -0.606", "H -1.162 -2.201 -2.282", "H -1.295 -2.856 0.019", "H 0.724 -3.306 -1.250", "H 1.162 0.996 1.591"]}, "run_times": ["search by a learned potential (OrbMol-v2) plus a model of solvation, 2 runs (14 to 16 atoms): 185 to 1,016 s each on 16 vCPUs (AMD EPYC).", "convergence of saddles, with the descents to their ends, by B3LYP-D4 in C-PCM water, in PySCF, 4 runs (16 atoms): 236 to 311 s each on 4 vCPUs (AMD EPYC).", "relaxation of the lowest candidates by B3LYP-D4 in C-PCM water, in PySCF, 9 runs (2 to 16 atoms): 12 to 213 s each on 4 vCPUs (AMD EPYC, Intel Xeon).", "vibrations by B3LYP-D4 in C-PCM water, in PySCF, 8 runs (14 to 16 atoms): 121 to 185 s each on 16 vCPUs (AMD EPYC, Intel Xeon).", "def2-TZVPD single points in PySCF, in four functionals in SMD water, and in ωB97M-V also in C-PCM and a vacuum, 12 runs (2 to 16 atoms): 11 to 308 s each on 4 vCPUs (AMD EPYC, Intel Xeon).", "search by a learned potential (OrbMol-v2) plus a model of solvation, 3 runs (2 to 9 atoms): 11 to 204 s each on 4 vCPUs (AMD EPYC).", "vibrations by B3LYP-D4 in C-PCM water, in PySCF, 3 runs (2 to 9 atoms): 7 to 103 s each on 4 vCPUs (AMD EPYC)."]}